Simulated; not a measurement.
{"formula": "Pb2CuO2BrCl", "space_group": "Cm", "property": "refractive index and optical absorption", "method": {"name": "r²SCAN+rVV10 by independent particles, moved to HSE06's gap, without excitons, local fields, phonons or spin–orbit coupling", "program": "dft", "known_error": "We have no test on magnets, and in our tests on 54 other crystals with direct gaps over 1.2 eV, it missed the refractive index measured below the gap by 3% on average."}, "notes": ["The onsets share the error of HSE06's gap. In our tests on nine magnetic oxides of copper, HSE06's gap was always wider than the measured one, by 1.4 eV on average.", "The remaining notes are on the crystal's structure and ground state.", "r²SCAN binds monovalent Cu in oxides too weakly against divalent Cu and the metal, by about 0.1 eV for each Cu atom in our test against measurement. So it makes Cu₂O unstable against CuO and Cu, though the real one is stable. r²SCAN binds monovalent Cu in halides too weakly against divalent Cu and the metal, by 0.3 to 0.5 eV for each Cu atom in our tests against measurement. So it makes the real CuCl, CuBr and CuI unstable, and halides with less Cu too stable.", "Without a U, the gap in r²SCAN+rVV10 of a compound with moments on an open d shell can be several times too narrow.", "r²SCAN+rVV10 can choose the wrong magnetic order, or give one to a crystal that really has none."], "caution": "Some of these results are doubtful; see the notes after them.", "values": {"refractive_index_at_long_wavelengths": 2.31, "electronic_permittivity": 5.33, "refractive_index_at_589_nm": 2.58, "refractive_index_at_589_nm_by_polarisation": {"at 9° from a": 2.47, "along b": 2.61, "nearly perpendicular to the ab plane": 2.66}, "birefringence_at_long_wavelengths": 0.056, "birefringence_at_589_nm": 0.186, "abbe_number": null, "onset_of_direct_absorption_at_1_per_μm_eV": 2.27, "onset_above_band_gap_eV": 0.16, "onset_of_direct_absorption_at_10_per_μm_eV": 2.36, "direct_absorption_at_589_nm_per_μm": 0, "efficiency_of_an_ideal_solar_cell_0.5_μm_thick_by_direct_absorption_percent": 15.6}, "structure": {"cell": {"a": 11.522, "b": 3.791, "c": 7.602, "beta": 122.19}, "sites": [["Pb", "2a", 0, 0, 0], ["Pb", "2a", 0.3749, 0, 0.5195], ["Cu", "2a", 0.186, 0, 0.7527], ["O", "2a", 0.0065, 0, 0.6966], ["O", "2a", 0.3682, 0, 0.82], ["Br", "2a", 0.7528, 0, 0.0583], ["Cl", "2a", 0.6266, 0, 0.4818]], "relaxed_in": "r²SCAN+rVV10", "starting_structure": "a calculated one from the Open Quantum Materials Database"}, "ground_state": {"method": "r²SCAN+rVV10", "program": "dft", "energy_above_hull_meV_per_atom": 27, "magnetic_order": "antiferromagnetic"}, "notes_on_the_results": {"notes": ["Every transition is moved up by 1.29 eV, which makes the least direct gap 2.27 eV, as in HSE06. The band gap in HSE06 is 2.12 eV, and without phonons nothing is absorbed between the two.", "The transition across r²SCAN+rVV10's least direct gap is weak: its Kane energy 2|p|²/m is 0.29 eV, as a mean over polarisations. The first transition at that point whose mean Kane energy is 1 eV or more lies 2.76 eV higher. But absorption is strong just above that gap, so the transition across the least direct gap doesn't describe the edge.", "The polarisations' onsets lie close together: their spread, from where one reaches 1 per μm to where all do, is 0.05 eV.", "Up to 9 eV, the mean ε₂, smoothed by 0.1 eV, has peaks of 2.7 at 2.5 eV and 6.8 at 7.0 eV.", "The mean index doesn't rise from 656 nm to 486, where it is 2.48 and 2.41, so it has no Abbe number.", "Sunlight (AM1.5G) offers 12.2 mA/cm² above the band gap of 2.12 eV, of which a film 500 nm thick on a mirror, with no reflection at its front, absorbs 9.3 by direct transitions. With only the radiative loss of a perfect absorber with that gap, a film's efficiency would be 15.6%. That is as uncertain as the absorption near the edge.", "The shift exceeds the gap that it corrects, so the strength of the absorption near the edge is uncertain. Where that absorption is strong, the index is uncertain too, even at long wavelengths. In a magnet one shift for all transitions is crude, and those within an ion's own shell, which colour many such crystals, are missing. Local fields would lower the index and the absorption most for light polarised perpendicular to its layers. In our tests on four layered semiconductors, that index less the one within the layers was 0.2 to 0.6 too high, so a large birefringence may be half the real one, and a small one many times too small or of the wrong sign. If p, d or f levels of Pb form a band edge, spin–orbit coupling mixes them, which can brighten a weak or forbidden transition, though not one that parity forbids."]}, "run_times": {"this_property": ["HSE06 single point with band energies (14 atoms, 30 k-points, bands at 9 k-points, spin-polarised): 80 s on 16 vCPUs (Intel Xeon).", "r²SCAN+rVV10 single point with independent-particle optics (14 atoms, 144 k-points, 72-point k-mesh for the optics, 128 bands, k·p interpolation between the k-points, spin-polarised): 70 s on 16 vCPUs (Intel Xeon).", "r²SCAN+rVV10 single point with independent-particle optics (14 atoms, 144 k-points, 1 k-point for the optics, 20 empty bands, spin-polarised): 90 s on 16 vCPUs (Intel Xeon).", "Together these used 64 vCPU-minutes."]}}